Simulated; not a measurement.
{"material": "I4/mmm In(101) on Cccm SrGa₂Te₄(010)", "family": "metals on semiconductors and insulators", "design": {"substrate": "SrGa2Te4", "film": "In", "fit": 1}, "method": "One abrupt interface between two stoichiometric slabs in vacuum, at 0 K, with the film strained to the substrate. Indices are on the axes of each space group's standard setting. Each crystal was relaxed beforehand in r²SCAN+rVV10 in VASP. The learned potential PET-MAD ranked its faces and endings, and with D3 chose the arrangement, and but for magnetic metals and some other magnets set the film's thinning and inner displacements and each slab's far face, which DFT holds as they are. r²SCAN+rVV10 in our DFT code (PAW, 480 eV, dipole correction) relaxed up to 6 Å on each side of the interface, and the same atoms of each slab alone, for up to three pairs of endings. The values are those of the pair with the highest work of separation less the cost of its two cuts, which is the potential's less what the bare slabs gain in DFT. Band edges are those of the unstrained bulk crystals in HSE06, plus any spin–orbit shift from r²SCAN in VASP, lined up by the atoms' potentials in each slab's middle, and followed to the interface along any field there.", "check_against_measurements": {"summary": "The barriers were compared with published measurements on 249 pairs, whatever face was measured and with a pair's two barriers related by its measured gap, and were 0.45 eV off for electrons and 0.53 for holes (root mean square), with the largest misses on wide gaps. Their differences between two substrates under one metal beat predicting none, though for electrons only narrowly without the gaps of over 5 eV, but those between two metals on one substrate didn't: they were 0.44 eV off against 0.38, though 70% of those measured at 0.2 eV or more had the right sign. The works were compared with those of 62 pairs, mostly from liquid drops on ceramics or glass and then raised by 28% (the median by which the solid metals' calculated surface energies exceed their liquids' measured surface tensions), and were 0.76 J/m² too high on average, most of all on nitrides, SiC and diamond, and their differences were worse than predicting none (1.04 against 0.54 J/m²). The dipole is unchecked. Where two metals' barriers were calculated to differ by 0.65 eV or more, the measured difference was typically a third of that, so a ranking of metals is the calculation's, and may not hold in real contacts. The 25 electron barriers that were calculated at 0.6 eV or less, with 1.5 eV or more for holes, were 0.5 eV too low on average. About a fifth of the library was added after this comparison: most of its magnets, ordered alloys and semimetals, every crystal of over 24 atoms, and those with Pr, Nd or a noble gas. Eleven electron barriers with those metals, seven of them Cr's, were then 0.77 eV off, or 0.43 without Cr on BN, which was 2.2 eV too low. Three more were stopped unfinished.", "properties": {"electron barrier": {"bar": "missed, with an error in a change of substrate of 0.63 eV, against a bar of 0.40 and 1.31 for predicting no change", "least_change_taken_as_resolved": "0.65 eV"}, "hole barrier": {"bar": "missed, with an error in a change of substrate of 0.80 eV, against a bar of 0.40 and 1.71 for predicting no change", "least_change_taken_as_resolved": "0.8 eV"}}, "failed": {"a barrier's change between two metals on one substrate": "an error of 0.44 eV, against a bar of 0.40 and 0.38 for predicting no change", "work of separation": "an error in a change of 1.04 J/m², against a bar of 0.45 and 0.54 for predicting no change"}}, "warnings": ["Nothing tests how far the two crystals would react in time, or whether this interface could be grown. Other faces, endings or oxygen contents can give very different values."], "caution": "Some of these results are doubtful; see the notes after them.", "substrate": {"formula": "SrGa2Te4", "space_group": "Cccm", "face": "(010)", "cells_in_the_ending": 1, "outer_planes_before_relaxing": "Sr, Te₂ at 0.9 Å, Ga₄Te₄ at 2.9 Å (the cut goes through a plane of Sr₂, and leaves it partly filled, with Sr)", "on_the_relaxed_bare_face": "each element's outermost atom lies at a depth of 0.0 Å for Sr, 0.2 Å for Te and 2.1 Å for Ga", "hse06_gap_eV": 0.85, "r2scan_rvv10_gap_without_spin_orbit_coupling_eV": 0.66, "spin_orbit_coupling_included": true, "bare_ionisation_energy_eV": 4.14, "bare_electron_affinity_eV": 3.29}, "film": {"formula": "In", "space_group": "I4/mmm", "face": "(101)", "cells_in_the_ending": 1, "outer_planes_before_relaxing": "In, In at 2.7 Å", "note": "The lattice lengths are the unstrained crystal's, and the bare levels the strained film's.", "bare_work_function_eV": 3.93}, "fit": "8 cells of In(101) on 1 of SrGa₂Te₄(010), with [010] along [100], in 78.8 Å² and 96 atoms; the film is strained by +1.7% and +1.6% in the plane and −2.7% along its normal", "values": {"electron_barrier_eV": 0.01, "hole_barrier_eV": 0.84, "work_of_separation_J_per_m2": 0.43, "shortest_distance_across_A": 3.25, "interface_dipole_eV": 0.63}, "standard_errors": {"electron_barrier_eV": 0.2, "hole_barrier_eV": 0.2, "interface_dipole_eV": 0.2}, "definitions": {"electron_barrier_eV": "The substrate's conduction edge less the Fermi level.", "hole_barrier_eV": "The Fermi level less the substrate's valence edge.", "work_of_separation_J_per_m2": "The energy to part the interface into two relaxed slabs, with the film still strained.", "shortest_distance_across_A": "The shortest distance between an atom of the substrate and one of the film.", "interface_dipole_eV": "How far joining raises the film's levels against the substrate's, from where a common vacuum level puts them.", "standard_errors": "Rough allowances for tied endings, a field in a slab, charge in r²SCAN's bands or a semimetal's gap on the k-mesh. They aren't statistical, and leave out the method's own error."}, "search": ["the learned potential PET-MAD, with D3's dispersion, relaxed 32 placings, and has a work of separation of 0.42 J/m² for this one", "SrGa₂Te₄ ends, before relaxing and in one cell of its face, in Sr, Te₂ at 0.9 Å, Ga₄Te₄ at 2.9 Å (the cut goes through a plane of Sr₂, and leaves it partly filled, with Sr)"], "other_endings": [], "bonding": "shortest distance across 3.25 Å (In–Te, the film's atom first); contacts within 1.17 times their covalent radii and 0.7 Å of both atoms' shortest: In–Te 1.3 per nm² at 3.25 Å, In–Sr 5.1 per nm² at 3.39–3.93 Å", "structure": {"cell_A": [[6.724, 0.0, 0.0], [0.0, 11.715, 0.0], [0.0, 0.0, 48.0]], "symbols": "Sr Te Te Ga Ga Te Te Te Te Ga Ga Te Te Sr Sr Te Te Ga Ga Te Te Te Te Ga Ga Te Te Sr Sr Te Te Ga Ga Te Te Te Te Ga Ga Te Te Sr Sr Te Te Ga Ga Te Te Te Te Ga Ga Te Te Sr In In In In In In In In In In In In In In In In In In In In In In In In In In In In In In In In In In In In In In In In", "substrate_atoms": 56, "positions_from_the_learned_potential_A": [[0.0, 8.78, 6.5], [5.24, 11.71, 6.64], [1.48, 5.85, 6.64], [3.49, 0.09, 8.61], [3.24, 5.76, 8.61], [1.81, 9.76, 8.84], [1.79, 2.08, 8.63], [4.92, 7.8, 8.84], [4.94, 3.77, 8.62], [0.09, 0.12, 8.8], [6.63, 5.73, 8.8], [5.05, 0.01, 10.75], [1.67, 5.84, 10.74], [3.36, 8.79, 11.63], [3.36, 2.93, 11.63], [1.76, 0.0, 12.52], [4.97, 5.86, 12.52], [6.72, 0.0, 14.46], [0.01, 5.86, 14.46], [5.04, 9.67, 14.55], [5.04, 2.04, 14.55], [1.68, 7.9, 14.55], [1.68, 3.82, 14.55], [3.37, 0.0, 14.64], [3.35, 5.86, 14.64], [1.61, 0.0, 16.58], [5.12, 5.86, 16.58], [0.0, 8.79, 17.47], [0.0, 2.93, 17.47], [5.12, 0.0, 18.36], [1.61, 5.86, 18.36], [3.35, 0.0, 20.3], [3.37, 5.86, 20.3], [1.68, 9.67, 20.39], [1.68, 2.04, 20.39], [5.04, 7.9, 20.39], [5.04, 3.82, 20.39], [0.01, 0.0, 20.48], [6.72, 5.86, 20.48], [4.97, 0.0, 22.42], [1.76, 5.86, 22.42], [3.36, 8.79, 23.31], [3.36, 2.93, 23.31], [1.69, 11.69, 24.17], [5.02, 5.88, 24.17], [6.64, 11.6, 26.09], [0.11, 5.96, 26.07], [4.98, 9.6, 26.33], [4.96, 1.96, 26.11], [1.75, 7.95, 26.37], [1.76, 3.88, 26.11], [3.31, 11.61, 26.26], [3.41, 5.94, 26.26], [1.54, 11.69, 28.25], [5.18, 5.83, 28.23], [6.72, 2.92, 28.6], [3.87, 0.66, 41.5], [5.55, 1.65, 38.84], [5.54, 11.44, 36.29], [3.71, 0.67, 33.77], [2.05, 1.74, 31.21], [3.87, 6.52, 41.5], [5.55, 7.51, 38.84], [5.54, 5.58, 36.29], [3.85, 6.55, 33.58], [2.09, 7.63, 30.69], [5.55, 3.59, 41.5], [0.51, 4.58, 38.84], [0.5, 2.65, 36.29], [5.62, 3.62, 33.72], [4.0, 4.45, 31.05], [0.51, 0.66, 41.5], [2.19, 1.65, 38.84], [2.18, 11.44, 36.29], [0.43, 0.59, 33.72], [5.29, 1.41, 31.28], [5.55, 9.45, 41.5], [0.51, 10.44, 38.84], [0.5, 8.51, 36.29], [5.4, 9.5, 33.74], [3.7, 10.39, 30.9], [0.51, 6.52, 41.5], [2.19, 7.51, 38.84], [2.18, 5.58, 36.29], [0.46, 6.72, 33.72], [5.4, 7.59, 30.88], [2.19, 3.59, 41.5], [3.87, 4.58, 38.84], [3.86, 2.65, 36.29], [2.23, 3.68, 33.84], [0.75, 4.86, 31.32], [2.19, 9.45, 41.5], [3.87, 10.44, 38.84], [3.86, 8.51, 36.29], [2.12, 9.44, 33.6], [0.28, 10.35, 30.96]], "relaxed_positions_A": [[0.0, 8.78, 6.5], [5.24, 11.71, 6.64], [1.48, 5.85, 6.64], [3.49, 0.09, 8.61], [3.24, 5.76, 8.61], [1.81, 9.76, 8.84], [1.79, 2.08, 8.63], [4.92, 7.8, 8.84], [4.94, 3.77, 8.62], [0.09, 0.12, 8.8], [6.63, 5.73, 8.8], [5.05, 0.01, 10.75], [1.67, 5.84, 10.74], [3.36, 8.79, 11.63], [3.36, 2.93, 11.63], [1.76, 0.0, 12.52], [4.97, 5.86, 12.52], [6.72, 0.0, 14.46], [0.01, 5.86, 14.46], [5.04, 9.67, 14.55], [5.04, 2.04, 14.55], [1.68, 7.9, 14.55], [1.68, 3.82, 14.55], [3.37, 0.0, 14.64], [3.35, 5.86, 14.64], [1.61, 0.0, 16.58], [5.12, 5.86, 16.58], [0.0, 8.79, 17.47], [0.0, 2.93, 17.47], [5.12, 0.0, 18.36], [1.61, 5.86, 18.36], [3.35, 0.0, 20.3], [3.37, 5.86, 20.3], [1.68, 9.67, 20.39], [1.68, 2.04, 20.39], [5.04, 7.9, 20.39], [5.04, 3.82, 20.39], [0.01, 0.0, 20.48], [6.72, 5.86, 20.48], [4.97, 0.0, 22.42], [1.76, 5.86, 22.42], [3.36, 8.79, 23.31], [3.36, 2.93, 23.31], [1.7, 11.69, 24.17], [5.01, 5.88, 24.16], [6.63, 11.6, 26.09], [0.08, 5.97, 26.07], [4.96, 9.62, 26.34], [4.97, 1.97, 26.13], [1.74, 7.94, 26.38], [1.74, 3.89, 26.11], [3.3, 11.63, 26.28], [3.4, 5.93, 26.26], [1.52, 11.7, 28.22], [5.17, 5.86, 28.21], [6.73, 2.95, 28.66], [3.9, 0.81, 41.56], [5.58, 1.8, 38.91], [5.57, 11.59, 36.35], [3.75, 0.68, 33.82], [2.01, 1.72, 31.29], [3.9, 6.67, 41.56], [5.58, 7.66, 38.91], [5.57, 5.73, 36.35], [3.83, 6.58, 33.69], [2.15, 7.52, 30.58], [5.58, 3.74, 41.56], [0.53, 4.73, 38.91], [0.53, 2.8, 36.35], [5.64, 3.62, 33.8], [4.04, 4.43, 31.11], [0.54, 0.81, 41.56], [2.21, 1.8, 38.91], [2.21, 11.59, 36.35], [0.44, 0.59, 33.78], [5.27, 1.32, 31.25], [5.58, 9.6, 41.56], [0.53, 10.59, 38.91], [0.53, 8.66, 36.35], [5.44, 9.51, 33.78], [3.62, 10.35, 30.88], [0.54, 6.67, 41.56], [2.21, 7.66, 38.91], [2.21, 5.73, 36.35], [0.46, 6.73, 33.81], [5.42, 7.53, 30.99], [2.22, 3.74, 41.56], [3.89, 4.73, 38.91], [3.89, 2.8, 36.35], [2.29, 3.69, 33.88], [0.7, 4.85, 31.4], [2.22, 9.6, 41.56], [3.89, 10.59, 38.91], [3.89, 8.66, 36.35], [2.16, 9.45, 33.66], [0.29, 10.28, 30.99]], "largest_force_eV_per_A": 0.011}, "notes_on_the_results": {"known_limit": "Against measurements of liquid metals on crystals with a gap, this method's works of separation did worse than predicting no change. They are those of ideal, clean faces, and can be many times the measured ones, above all on diamond, SiC and nitrides. Our DFT code often warns that a k-mesh, which is shifted off Γ, lacks the crystal's symmetry. For 107 bulk crystals with that warning, the HSE06 gaps were within 0.1 eV of VASP's. Its effect on the slabs is untested. ", "warnings": ["SrGa₂Te₄'s bare levels, and so the dipole, are those of its partly filled plane, and may be far from a real surface's. So may the line-up, where the crystals hardly bond.", "The Fermi level has reached r²SCAN's own conduction band, whose carriers hold it back, so the barriers are less sure. The edges are read just behind the relaxed atoms.", "The calculated cell of In differs in shape from its measured one by over 5%, so the fit and the strains may not be the real crystal's."]}, "run_times": ["structure search with the learned potential PET-MAD and D3 (96 atoms): 129 s on 16 vCPUs (Intel Xeon).", "r²SCAN+rVV10 potentials and edges of a bulk crystal in our DFT code (14 atoms): 12 s on 16 vCPUs (Intel Xeon).", "HSE06 band edges of a bulk crystal in our DFT code (14 atoms): 17 s on 16 vCPUs (AMD EPYC).", "r²SCAN+rVV10 relaxation of a slab in our DFT code, 3 runs (40 to 96 atoms): 22 to 444 s each on 16 vCPUs (Intel Xeon).", "r²SCAN+rVV10 single point of a slab in our DFT code (96 atoms): 161 s on 60 vCPUs (AMD EPYC).", "r²SCAN+rVV10 single point of a slab in our DFT code, 2 runs (40 to 56 atoms): 42 to 149 s each on 16 vCPUs (Intel Xeon)."]}